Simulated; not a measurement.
{"formula": "Ag7PS6", "space_group": "P2_13", "property": "point defect", "of": {"defect": "Sr on Ag's site", "site": ["Ag", "12b", 0.016, 0.3499, 0.3226]}, "method": {"name": "r²SCAN supercell at one k-point, searched from several starting structures in PBEsol, corrected for its size, and set against HSE06's band edges", "program": "VASP 6.6.1, with our DFT code for the band edges and the permittivity, and pydefect 0.10.1 for the correction"}, "notes": ["Charges from +1 to −1 were calculated, in a supercell of 56 atoms whose images lie 10.4 Å apart. There, at one mean-value k-point, away from Γ, VASP relaxed twelve defect structures with PBEsol, and then, with r²SCAN, the best at each charge that the defect held. A relaxation stops, often at its first step in the second functional, once it is predicted to gain under 4 meV more in the first or 8 meV in the second, and that gain is counted. One that runs out of steps may have up to 50 meV left. The size correction (after Kumagai and Oba) uses a static permittivity of 15.8. Of two sites it is on the one that is lowest at a charge of +1, by 0.15 eV in PBEsol. Its other charges were started only there, and on another site its levels may differ.", "Only the nearest neighbours are listed, so longer bonds may be left out.", "The remaining notes are on the crystal's structure and ground state.", "r²SCAN puts Cu's and Ag's filled d levels too high, so such a compound's gap is typically 0.6 to 1.1 eV too narrow, and can close."], "caution": "Some of these results are doubtful; see the notes after them.", "structure": {"cell": {"a": 10.433}, "sites": [["Ag", "4a", 0.0983, 0.0983, 0.0983], ["Ag", "12b", 0.016, 0.3499, 0.3226], ["Ag", "12b", 0.0265, 0.762, 0.7608], ["P", "4a", 0.4982, 0.4982, 0.4982], ["S", "4a", 0.2317, 0.2317, 0.2317], ["S", "4a", 0.6132, 0.6132, 0.6132], ["S", "4a", 0.9655, 0.9655, 0.9655], ["S", "12b", 0.1065, 0.6219, 0.1153]], "relaxed_in": "r²SCAN", "starting_structure": "a calculated one from the Materials Project"}, "values": {"stable_charges": null, "transition_levels": null, "formation_energy_with_fermi_level_at_valence_band_top_eV": null, "formation_energy_with_fermi_level_in_mid_gap_eV": null}, "ground_state": {"method": "r²SCAN", "program": "our DFT code", "energy_above_hull_meV_per_atom": 0, "magnetic_order": "none"}, "notes_on_the_results": {"notes": ["The band edges are HSE06's, by our DFT code, 2.0 eV apart. Aligned by the mean electrostatic potential, HSE06's valence-band top lies 0.50 eV below r²SCAN's, and its conduction-band bottom 0.15 eV above r²SCAN's, whose gap is 1.32 eV with the supercell's settings. Unless it is said below, a deep level stays put while those edges move, so its depth changes by that edge's shift.", "The defect's levels aren't settled, since at a charge of −1 the whole cell rearranged. Started from the same rearrangement, the perfect supercell gains nothing that matters in PBEsol, so the rearrangement is the defect's own, and reaches too far for this cell.", "The study goes on without counting those runs of the defect, so none of the numbers below is settled. That leaves no calculated state at a charge of −1, though one there may be stable. It may lie far lower, so any formation energy below may be far too high, and any charge beyond those that were calculated is a guess. As the Fermi level rises through the gap, the defect's charge goes from +1 to 0. (+1/0) is shallow: no deeper state of its electron was found, and a hydrogen-like model with a calculated band mass of 0.24 free-electron masses binds it by roughly 0.013 eV.", "At a charge of +1, it has 5 S at 2.83 to 3.31 Å and 2 Ag at 3.42 Å, where Ag had 4 S at 2.53 to 2.78 Å and 3 Ag at 2.95 to 2.99 Å (of which 1 Ag is now 3.64 Å away), and one Ag atom has moved 0.8 Å away from the defect's site.", "Formation energy, not settled: 0.89 eV with the Fermi level in mid-gap (−0.10 eV at the valence-band top and 1.86 eV at the conduction-band bottom), under the conditions of growth that favour the defect most, with chemical potentials, counted from the elements at 0 K, of −4.70 eV for Sr and 0.00 eV for Ag, in equilibrium with solid Ag₂S from the Materials Project and solid Sr₂P₂S₆ from the Materials Project. Where the energy is below zero, the defect would form until it had moved the Fermi level.", "At a charge of −1 at least one starting structure didn't settle, or rearranged the whole cell, and is left out. It didn't settle on every site, so a lower one may have been missed.", "These further numbers aren't settled. A state at a charge of −1 isn't counted, since the whole cell rearranged. If it is counted, then by r²SCAN's own states, at +1 and −1, (+1/−1) lies 0.02 eV below the conduction-band bottom."], "on_the_method": {"known_error": "Twenty donors' levels were 0.15 eV from measured ones on average, but the seven deeper than 0.1 eV were 0.4 off and the worst 1.4; formation energies were 0.5 eV off for Schottky and Frenkel pairs, nearly all in halides, and a like calculation of neutral oxygen vacancies was 0.8 eV off."}}, "run_times": {"this_property": ["Our DFT code, r²SCAN single point (56 atoms, 3×3×3 k-mesh): 22 s on 16 vCPUs (AMD EPYC).", "Our DFT code, HSE06 single point with band energies (56 atoms, 4 k-points, bands at 2 k-points): 5.5 min on 32 vCPUs (AMD EPYC).", "Our DFT code, r²SCAN single point with band energies (56 atoms, 3×3×3 k-mesh, bands at 4 k-points): 27 s on 16 vCPUs (AMD EPYC).", "Our DFT code, r²SCAN DFPT Γ-point phonons, permittivity and Born charges with their ground state (56 atoms, 3×3×3 k-mesh, further k-points of its own for the field's response): 13 min on 16 vCPUs (AMD EPYC).", "Our DFT code, r²SCAN DFPT Γ-point phonons with their ground state (56 atoms, 5×5×5 k-mesh): 32 min on 16 vCPUs (AMD EPYC).", "pydefect, finite-size charge corrections, 12 runs: 2 to 3 s each on 4 vCPUs, summing to 28 s.", "Its runs, timed or not, include those on the perfect crystal, and any on an element, but not those behind its hull of competing phases."]}}